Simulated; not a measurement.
{"formula": "CaSnO2S", "space_group": "P4mm", "property": "lattice thermal conductivity", "of": {"temperature_K": 300}, "method": {"name": "the phonons' Boltzmann equation with three-phonon, four-phonon and isotope scattering, and wave-like tunnelling between branches, on forces from r²SCAN", "program": "The DFT code, phono3py 4.13 and FourPhonon 1.3, with our own scripts for the force constants", "known_error": "In our test of r²SCAN near 300 K on 44 crystals that are bonded in three dimensions, it lay typically 13% above single crystals' measured values and 50% above polycrystals', and one in ten was off by a factor of 2."}, "notes": ["The conductivity is a mean over directions, for the perfect lattice as it is at 0 K, whether or not that survives to this temperature.", "The force constants were fitted to the forces in 138 randomly displaced supercells, with Born charges found by perturbation theory with r²SCAN.", "The strongest bonds set the cubic forces' share, which says little of a loosely held atom.", "The carriers' medians are weighted by the heat that each mode carries, and that of the free path needn't be the product of the other two. These medians follow whichever modes still carry the heat, so more scattering can raise them.", "Branches are counted from the lowest at each wavevector.", "The phonons' mesh has 2,475 wavevectors, and a listed mode's share of the heat is that of all its equivalent wavevectors together. The modes nearest Γ also stand for the longer waves that the mesh misses, so their shares, and those of the lowest frequencies, depend on the mesh.", "Tunnelling between branches is in the conductivity, and is left out of the shares of the heat and of the medians.", "The grains' walls are taken to scatter every phonon. The values by axis within one grain include tunnelling.", "The crystal is taken as perfectly ordered, and any mixing of its elements on one kind of site, as in a solid solution, would usually lower the conductivity, and greatly if their masses differ widely.", "Wavevectors q are in the reciprocal axes of the conventional cell.", "The values leave out spin–orbit coupling.", "The remaining notes are on the crystal's structure and ground state.", "The gap in r²SCAN is typically 20 to 30% too narrow, by our tests."], "structure": {"cell": {"a": 3.842, "c": 5.791}, "sites": [["Ca", "1a", 0, 0, 0], ["Sn", "1b", 0.5, 0.5, 0.3708], ["O", "2c", 0.5, 0, 0.2438], ["S", "1b", 0.5, 0.5, 0.7784]], "relaxed_in": "r²SCAN", "starting_structure": "a calculated one from the Open Quantum Materials Database"}, "values": {"conductivity_W_per_m_K": 14, "conductivity_by_axis_W_per_m_K": {"a": 16, "b": 16, "c": 9.4}, "isotopically_pure_conductivity_W_per_m_K": 14, "conductivity_in_100_nm_grains_W_per_m_K": 8.3, "conductivity_by_axis_within_one_100_nm_grain_W_per_m_K": {"a": 10, "b": 10, "c": 4.2}, "frequency_below_which_heat_is_carried_in_100_nm_grains_cm-1": {"50%": 103, "90%": 318}, "percent_of_heat_by_the_lowest_three_branches_in_100_nm_grains": 71, "lattice_thermal_diffusivity_mm2_per_s": 6.8, "isochoric_heat_capacity_MJ_per_m3_K": 2.0, "heat_carriers": {"median_free_path_nm": 48, "median_speed_km_per_s": 3.1, "median_lifetime_ps": 13, "percent_of_heat_capacity_that_carries_half_the_heat": 2.0}, "frequency_below_which_heat_is_carried_cm-1": {"50%": 76, "90%": 236}, "percent_of_heat_by_frequency_cm-1": {"0 to 50": 32, "50 to 100": 32, "100 to 150": 18, "150 to 200": 5, "200 to 250": 2, "250 to 300": 3, "300 to 350": 2, "over 350": 5}, "percent_of_heat_by_branch": {"1": 30, "2": 29, "3": 23, "4": 4, "5": 3, "6": 1, "7 to 15": 11}, "modes_that_carry_the_most_heat": [{"branch": 1, "at": "q = (1/15, 0, 1/11)", "equivalent_wavevectors": 8, "frequency_cm-1": 27, "speed_km_per_s": 3.7, "lifetime_ps": 160, "percent_of_heat": 4.0}, {"branch": 3, "at": "q = (1/15, 0, 0)", "equivalent_wavevectors": 4, "frequency_cm-1": 37, "speed_km_per_s": 6.3, "lifetime_ps": 64, "percent_of_heat": 2.9}, {"branch": 3, "at": "q = (1/15, 0, 1/11)", "equivalent_wavevectors": 8, "frequency_cm-1": 43, "speed_km_per_s": 5.7, "lifetime_ps": 38, "percent_of_heat": 2.3}, {"branch": 1, "at": "q = (1/15, 0, 0)", "equivalent_wavevectors": 4, "frequency_cm-1": 16, "speed_km_per_s": 2.8, "lifetime_ps": 220, "percent_of_heat": 2.0}, {"branch": 2, "at": "q = (1/15, 0, 1/11)", "equivalent_wavevectors": 8, "frequency_cm-1": 28, "speed_km_per_s": 3.8, "lifetime_ps": 75, "percent_of_heat": 2.0}, {"branch": 2, "at": "q = (1/15, 0, 0)", "equivalent_wavevectors": 4, "frequency_cm-1": 25, "speed_km_per_s": 4.2, "lifetime_ps": 95, "percent_of_heat": 1.8}, {"branch": 3, "at": "q = (0, 0, 1/11)", "equivalent_wavevectors": 2, "frequency_cm-1": 31, "speed_km_per_s": 5.8, "lifetime_ps": 110, "percent_of_heat": 1.8}, {"branch": 2, "at": "q = (1/15, 1/15, 1/11)", "equivalent_wavevectors": 8, "frequency_cm-1": 32, "speed_km_per_s": 3.6, "lifetime_ps": 79, "percent_of_heat": 1.7}], "heat_capacity_weighted_anharmonic_linewidth_percent_of_frequency": 1.4, "cubic_forces_at_classical_thermal_displacements_percent_of_harmonic": 17, "four_phonon_percent_of_heat_carrying_phonons_scattering": 5, "tunnelling_percent_of_conductivity": 1}, "ground_state": {"method": "r²SCAN", "program": "dft", "energy_above_hull_meV_per_atom": 22, "magnetic_order": "none"}, "notes_on_the_results": {"notes": ["The conductivity would be 6% higher without four-phonon scattering, and 3% lower in the relaxation-time approximation.", "Our own correction for the longest sound waves, which phono3py's mesh samples poorly, gives 10% of the conductivity.", "By the fitted force constants, the lowest optical mode at Γ is 131 cm⁻¹, moving the atoms mostly perpendicular to c, with 67% of its kinetic energy on S and 26% on Sn; and the lowest mode of the waves that double the cell, at Z, is 52 cm⁻¹, moving the atoms mostly perpendicular to c, with 60% of its kinetic energy on Sn, 19% on Ca and 15% on O. A mode can be low because its atoms are heavy, so these shares needn't show which atom is held most loosely.", "A separate calculation of its harmonic spectrum, by frozen waves, found no imaginary mode at its own wavevectors."]}, "run_times": {"this_property": ["Drawing of randomly displaced supercells: 1 s on 4 vCPUs (AMD EPYC).", "r²SCAN single point, 138 runs: from 10 s (20 atoms, 18 k-points) to 26 s (30 atoms, 18 k-points) on 4 vCPUs (AMD EPYC), summing to 36 min.", "r²SCAN single point, 4 runs (30 atoms): from 8 s (3×3×3 k-mesh) to 12 s (36 k-points) on 16 vCPUs (AMD EPYC), summing to 42 s.", "r²SCAN DFPT permittivity and Born charges with their ground state (5 atoms, 256 k-points, further k-points of its own for the field's response): 33 s on 4 vCPUs (AMD EPYC).", "phono3py and FourPhonon, phonon Boltzmann transport with three-phonon scattering and randomly sampled four-phonon processes, after a fit of force constants to given forces (5 atoms, 2,475 three-phonon q-points): 3.6 min on 16 vCPUs (Intel Xeon).", "Together these used 3.6 vCPU-hours."]}}